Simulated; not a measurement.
{"formula": "NaCa2PuO6", "space_group": "P2_1/c", "property": "effective masses", "method": {"name": "r²SCAN without spin–orbit coupling or phonons, as the bare bands' conductivity masses, averaged over each edge's carriers at 300 K", "program": "The DFT code and BoltzTraP2 26.3.1"}, "notes": ["A carrier's mass is the harmonic mean over directions.", "The distance to the next band is the least at one k-point, among the states within 0.1 eV of the edge.", "A density-of-states mass is that of one band with both spins which would hold as many carriers.", "The moments are held in their order, which a real crystal may have lost at 300 K. Another order, even of nearly the same energy, can halve or double a heavy mass.", "In reality an actinide's 5f bands are much changed by spin–orbit coupling and by correlation, which are left out, so the figures for any edge that is made of them are only a rough guide.", "Coordinates of k are in the reciprocal axes of the conventional cell.", "The remaining notes are on the crystal's structure and ground state.", "A partly filled 5f shell has several states in r²SCAN, and a calculation can end in one that is up to 0.1 eV per atom above the lowest, with another gap and another ranking of the magnetic orders.", "r²SCAN puts the filled 5f levels of plutonium too high and the empty ones too low, so the real gap may be much wider than r²SCAN's, as it was by 1.5 to 2 eV in our tests of three dioxides.", "With spin–orbit coupling a gap in r²SCAN is usually too narrow, so it needn't be nearer the real one than the gap without.", "r²SCAN can choose the wrong magnetic order, or give one to a crystal that really has none."], "caution": "Some of these results are doubtful; see the notes after them.", "values": {"electron_mass_mₑ": 20, "electron_masses_by_direction_mₑ": {"at 8° from the normal to the bc plane": 13, "along b": 21, "at 8° from c": 38}, "electron_density_of_states_mass_mₑ": 7.4, "effective_density_of_conduction_states_at_300_K_per_cm3": 5.1e+20, "conduction_bottom_at": "Γ", "distance_to_the_next_conduction_band_of_its_spin_eV": 0.0, "distance_to_the_conduction_bottom_of_the_other_spin_eV": 0.15, "hole_mass_mₑ": 3.8, "hole_masses_by_direction_mₑ": {"at 2° from c": 2.0, "along b": 4.5, "at 2° from the normal to the bc plane": 14}, "hole_density_of_states_mass_mₑ": 5.1, "effective_density_of_valence_states_at_300_K_per_cm3": 2.9e+20, "valence_top_at": "zone-boundary point k = (0.5, 0, 0)", "distance_to_the_next_valence_band_of_its_spin_eV": 0.01, "distance_to_the_valence_top_of_the_other_spin_eV": 0.07}, "structure": {"cell": {"a": 5.631, "b": 5.89, "c": 9.781, "beta": 123.09}, "sites": [["Na", "2a", 0, 0, 0], ["Ca", "4e", 0.213, 0.059, 0.7369], ["Pu", "2d", 0.5, 0, 0.5], ["O", "4e", 0.1654, 0.1793, 0.4512], ["O", "4e", 0.2393, 0.7285, 0.4102], ["O", "4e", 0.4127, 0.0749, 0.2783]], "relaxed_in": "r²SCAN", "starting_structure": "a calculated one from the Alexandria database"}, "ground_state": {"method": "r²SCAN", "program": "dft", "energy_above_hull_meV_per_atom": 0, "magnetic_order": "ferromagnetic", "kind_of_order_is_decided_in_this_method": false}, "notes_on_the_results": {"notes": ["The remaining notes are on the crystal's structure and ground state.", "The ground state's moments on plutonium are the spins alone, without the orbital moments that spin–orbit coupling brings. The real moments on plutonium, and their order, may be quite different, or they may vanish.", "The magnetic order is undecided, since the lowest states are too close to rank with confidence.", "The gap depends on the order: in r²SCAN and on the same k-points, another state, with opposed spins and no net moment, has a gap that is 0.07 eV wider."], "on_the_method": {"known_error": "We have no test on magnets or on bands as narrow as its electrons' and holes', whose masses depend strongly on the functional, and whose real carriers often hop as small polarons."}}, "run_times": {"this_property": ["r²SCAN single point with band energies, 6 runs (20 atoms, 160 k-points, spin-polarised): from 36 s (bands at 31 k-points) to 2.2 min (bands at 320 k-points) on 16 vCPUs (Intel Xeon), summing to 9.2 min.", "BoltzTraP2, band interpolation and Boltzmann transport (20 atoms, 28 bands, 613 irreducible k-points): 40 s on 4 vCPUs (Intel Xeon).", "Together these used 2.5 vCPU-hours."]}}